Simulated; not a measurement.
{"formula": "C9H11BBrF4FeO2Sb", "space_group": "P-1", "property": "electric field gradients and quadrupole couplings", "method": {"name": "r²SCAN+rVV10", "program": "dft", "known_error": "In our tests on 74 crystals, 83 quadrupole couplings of various elements lay typically 10% from the measured ones, and within 25% four times in five, though small ones can be far off."}, "notes": ["The gradients are for atoms at rest. Vzz is the tensor's principal value of largest size. A coupling is the size of eQVzz/h, for the isotope's tabulated quadrupole moment Q (Stone, IAEA, INDC(NDS)-0833, 2021). A site's number counts its element's sites in the structure's order.", "Spin–orbit coupling is left out, which can move the gradients at and beside Sb. In our tests it moved some heavy elements' by next to nothing, and Bi's in Bi₂Se₃ by over half.", "Our tests had no ²H. Where water or a CH₃, NH₃ or NH₄ group turns, a measured coupling is an average, and can be far smaller.", "The remaining notes are on the crystal's structure and ground state.", "In a crystal of molecules, the gap in r²SCAN+rVV10 was typically 35 to 45% narrower than by G₀W₀ in our tests."], "structure": {"cell": {"a": 8.801, "b": 8.881, "c": 9.153, "alpha": 107.61, "beta": 90.64, "gamma": 94.86}, "sites": [["Fe", "2i", 0.1887, 0.2941, 0.1961], ["Sb", "2i", 0.3098, 0.0797, 0.2624], ["H", "2i", 0.0453, 0.58, 0.2615], ["H", "2i", 0.0737, 0.9188, 0.3464], ["H", "2i", 0.1867, 0.4799, -0.0072], ["H", "2i", 0.1922, 0.0243, 0.5117], ["H", "2i", 0.2477, 0.8442, 0.3802], ["H", "2i", 0.228, 0.5381, 0.4827], ["H", "2i", 0.3884, 0.8263, 0.7124], ["H", "2i", 0.4204, 0.0298, 0.7191], ["H", "2i", 0.4531, 0.378, 0.0484], ["H", "2i", 0.4531, 0.8741, 0.5459], ["H", "2i", 0.48, 0.4184, 0.3513], ["B", "2i", 0.2745, 0.3434, 0.6832], ["C", "2i", 0.0245, 0.2558, 0.2901], ["C", "2i", 0.1255, 0.1695, 0.0142], ["C", "2i", 0.1553, 0.533, 0.2447], ["C", "2i", 0.1904, 0.9509, 0.3926], ["C", "2i", 0.2297, 0.481, 0.104], ["C", "2i", 0.2521, 0.5117, 0.3626], ["C", "2i", 0.3717, 0.4265, 0.1331], ["C", "2i", 0.3849, 0.4472, 0.2929], ["C", "2i", 0.457, 0.9111, 0.6705], ["O", "2i", 0.0828, 0.7629, 0.6454], ["O", "2i", 0.0833, 0.092, 0.8939], ["Br", "2i", 0.3099, 0.8423, 0.0227], ["F", "2i", 0.1262, 0.2693, 0.6543], ["F", "2i", 0.2692, 0.508, 0.7325], ["F", "2i", 0.354, 0.3001, 0.5438], ["F", "2i", 0.3512, 0.2938, 0.7915]], "relaxed_in": "r²SCAN+rVV10", "starting_structure": "a measured one from the Crystallography Open Database"}, "values": {"sites": {"Fe": {"Vzz_1e21_V_per_m2": 9.26, "asymmetry": 0.28}, "Sb": {"Vzz_1e21_V_per_m2": 51.1, "asymmetry": 0.32, "isotope": "121Sb", "quadrupole_coupling_size_MHz": 671, "highest_NQR_line_MHz": 197}, "H1": {"Vzz_1e21_V_per_m2": 2.76, "asymmetry": 0.04, "isotope": "2H", "quadrupole_coupling_size_MHz": 0.191, "highest_NQR_line_MHz": 0.145}, "H2": {"Vzz_1e21_V_per_m2": 2.81, "asymmetry": 0.0, "isotope": "2H", "quadrupole_coupling_size_MHz": 0.194, "highest_NQR_line_MHz": 0.146}, "H3": {"Vzz_1e21_V_per_m2": 2.9, "asymmetry": 0.02, "isotope": "2H", "quadrupole_coupling_size_MHz": 0.2, "highest_NQR_line_MHz": 0.152}, "H4": {"Vzz_1e21_V_per_m2": 2.83, "asymmetry": 0.0, "isotope": "2H", "quadrupole_coupling_size_MHz": 0.196, "highest_NQR_line_MHz": 0.147}, "H5": {"Vzz_1e21_V_per_m2": 2.88, "asymmetry": 0.01, "isotope": "2H", "quadrupole_coupling_size_MHz": 0.199, "highest_NQR_line_MHz": 0.15}, "H6": {"Vzz_1e21_V_per_m2": 2.85, "asymmetry": 0.04, "isotope": "2H", "quadrupole_coupling_size_MHz": 0.197, "highest_NQR_line_MHz": 0.149}, "H7": {"Vzz_1e21_V_per_m2": 2.85, "asymmetry": 0.01, "isotope": "2H", "quadrupole_coupling_size_MHz": 0.197, "highest_NQR_line_MHz": 0.148}, "H8": {"Vzz_1e21_V_per_m2": 2.74, "asymmetry": 0.01, "isotope": "2H", "quadrupole_coupling_size_MHz": 0.189, "highest_NQR_line_MHz": 0.142}, "H9": {"Vzz_1e21_V_per_m2": 2.9, "asymmetry": 0.03, "isotope": "2H", "quadrupole_coupling_size_MHz": 0.2, "highest_NQR_line_MHz": 0.152}, "H10": {"Vzz_1e21_V_per_m2": 2.88, "asymmetry": 0.01, "isotope": "2H", "quadrupole_coupling_size_MHz": 0.199, "highest_NQR_line_MHz": 0.15}, "H11": {"Vzz_1e21_V_per_m2": 2.93, "asymmetry": 0.02, "isotope": "2H", "quadrupole_coupling_size_MHz": 0.202, "highest_NQR_line_MHz": 0.153}, "B": {"Vzz_1e21_V_per_m2": 0.31, "asymmetry": 0.4, "isotope": "11B", "quadrupole_coupling_size_MHz": 0.3, "highest_NQR_line_MHz": 0.154}, "C1": {"Vzz_1e21_V_per_m2": -6.47, "asymmetry": 0.12}, "C2": {"Vzz_1e21_V_per_m2": -6.5, "asymmetry": 0.11}, "C3": {"Vzz_1e21_V_per_m2": 3.34, "asymmetry": 0.38}, "C4": {"Vzz_1e21_V_per_m2": 1.73, "asymmetry": 0.24}, "C5": {"Vzz_1e21_V_per_m2": 3.56, "asymmetry": 0.23}, "C6": {"Vzz_1e21_V_per_m2": 3.06, "asymmetry": 0.33}, "C7": {"Vzz_1e21_V_per_m2": 3.04, "asymmetry": 0.39}, "C8": {"Vzz_1e21_V_per_m2": 3.6, "asymmetry": 0.22}, "C9": {"Vzz_1e21_V_per_m2": 1.89, "asymmetry": 0.08}, "O1": {"Vzz_1e21_V_per_m2": 1.57, "asymmetry": 0.31, "isotope": "17O", "quadrupole_coupling_size_MHz": 0.973, "highest_NQR_line_MHz": 0.286}, "O2": {"Vzz_1e21_V_per_m2": 1.31, "asymmetry": 0.41, "isotope": "17O", "quadrupole_coupling_size_MHz": 0.813, "highest_NQR_line_MHz": 0.236}, "Br": {"Vzz_1e21_V_per_m2": 47.0, "asymmetry": 0.05, "Vzz_axis": "towards a neighbouring Sb", "isotope": "79Br", "quadrupole_coupling_size_MHz": 351, "highest_NQR_line_MHz": 176}, "F1": {"Vzz_1e21_V_per_m2": 14.0, "asymmetry": 0.05}, "F2": {"Vzz_1e21_V_per_m2": 14.1, "asymmetry": 0.07}, "F3": {"Vzz_1e21_V_per_m2": 14.2, "asymmetry": 0.14}, "F4": {"Vzz_1e21_V_per_m2": 14.3, "asymmetry": 0.03}}}, "ground_state": {"method": "r²SCAN+rVV10", "program": "dft", "energy_above_hull_meV_per_atom": 154, "magnetic_order": "none"}, "notes_on_the_results": {"notes": ["By Löwdin's projections, Br's p orbital along the axis of Vzz holds 1.49 electrons, and the two across it 1.95 each on average. These counts move charge from anions to cations, so they compare only between sites with like neighbours, and to about 0.03 electron. In our tests such counts followed large changes of a gradient, but not always those of about 10%."]}, "run_times": {"this_property": ["r²SCAN+rVV10 single point with electric field gradients (60 atoms, 72 k-points): 67 s on 16 vCPUs (Intel Xeon).", "r²SCAN+rVV10 single point (60 atoms, 72 k-points): 92 s on 16 vCPUs (Intel Xeon).", "Together these used 42 vCPU-minutes."]}}